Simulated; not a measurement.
{"formula": "La3Si2O7Cl3", "space_group": "P2_1", "property": "Raman spectrum", "method": {"name": "harmonic modes at Γ, from force constants, Born charges and Raman tensors by perturbation theory in r²SCAN, with Placzek's formula for a powder's areas at 532 nm and 300 K, off resonance", "program": "The DFT code, with our own scripts for the modes, their symmetries and their areas", "known_error": "In our tests on 40 insulators, half of 110 measured Raman lines were met within 1.4%, and nine in ten within 7%; the line of largest area was the one that is measured strongest in 8 of 10 crystals (whose spectra we took from memory), and no efficiency was set against a measured one."}, "notes": ["Strongest means of largest area. Widths aren't calculated, and a narrow line may stand taller.", "Only a few kinds of bond are examined in naming a mode's motion, so it may also stretch others.", "Stability away from Γ wasn't calculated.", "The remaining notes are on the crystal's structure and ground state.", "The gap in r²SCAN is typically 20 to 30% too narrow, by our tests."], "values": {"lines_allowed_by_symmetry": 87, "strongest_line_cm-1": 360, "strongest_line_percent_of_area": 8, "strongest_line_efficiency_1e-9_per_cm_per_sr": 18, "total_efficiency_1e-9_per_cm_per_sr": 240, "lines": [{"frequency_cm-1": 60, "symmetry": "A", "area_percent_of_strongest": 16, "kinetic_energy_and_motion": "La 73%"}, {"frequency_cm-1": 64, "symmetry": "A", "area_percent_of_strongest": 62, "kinetic_energy_and_motion": "La 75%"}, {"frequency_cm-1": 78, "symmetry": "A", "area_percent_of_strongest": 15, "kinetic_energy_and_motion": "La 74%"}, {"frequency_cm-1": 81, "symmetry": "B", "area_percent_of_strongest": 2, "kinetic_energy_and_motion": "La 76%, O 15%"}, {"frequency_cm-1": 83, "symmetry": "A", "area_percent_of_strongest": 24, "kinetic_energy_and_motion": "La 72%, Cl 18%"}, {"frequency_cm-1": 86, "symmetry": "B", "area_percent_of_strongest": 14, "kinetic_energy_and_motion": "La 90%"}, {"frequency_cm-1": 93, "symmetry": "B", "area_percent_of_strongest": 8, "kinetic_energy_and_motion": "La 69%, Cl 21%"}, {"frequency_cm-1": 93, "symmetry": "A", "area_percent_of_strongest": 6, "kinetic_energy_and_motion": "La 58%, Cl 29%"}, {"frequency_cm-1": 103, "symmetry": "A", "area_percent_of_strongest": 15, "kinetic_energy_and_motion": "La 74%, Cl 17%"}, {"frequency_cm-1": 105, "symmetry": "A", "area_percent_of_strongest": 4, "kinetic_energy_and_motion": "Cl 68%, La 23%"}, {"frequency_cm-1": 107, "symmetry": "B", "area_percent_of_strongest": 3, "kinetic_energy_and_motion": "Cl 57%, La 34%"}, {"frequency_cm-1": 116, "symmetry": "B", "area_percent_of_strongest": 11, "kinetic_energy_and_motion": "La 57%, Cl 38%"}, {"frequency_cm-1": 118, "symmetry": "A", "area_percent_of_strongest": 22, "kinetic_energy_and_motion": "Cl 48%, La 31%, O 17%"}, {"frequency_cm-1": 118, "symmetry": "B", "area_percent_of_strongest": 13, "kinetic_energy_and_motion": "La 63%, O 19%, Cl 16%"}, {"frequency_cm-1": 123, "symmetry": "B", "area_percent_of_strongest": 8, "kinetic_energy_and_motion": "La 55%, Cl 36%"}, {"frequency_cm-1": 129, "symmetry": "A", "area_percent_of_strongest": 62, "kinetic_energy_and_motion": "La 55%, Cl 30%"}, {"frequency_cm-1": 135, "symmetry": "A", "area_percent_of_strongest": 11, "kinetic_energy_and_motion": "Cl 64%, La 30%"}, {"frequency_cm-1": 138, "symmetry": "B", "area_percent_of_strongest": 4, "kinetic_energy_and_motion": "Cl 65%, La 24%"}, {"frequency_cm-1": 139, "symmetry": "A", "area_percent_of_strongest": 14, "kinetic_energy_and_motion": "La 32%, O 32%, Cl 30%"}, {"frequency_cm-1": 147, "symmetry": "B", "area_percent_of_strongest": 6, "kinetic_energy_and_motion": "Cl 53%, La 26%, O 18%"}, {"frequency_cm-1": 149, "symmetry": "A", "area_percent_of_strongest": 7, "kinetic_energy_and_motion": "Cl 36%, La 34%, O 24%"}, {"frequency_cm-1": 150, "symmetry": "B", "area_percent_of_strongest": 4, "kinetic_energy_and_motion": "La 39%, O 32%, Cl 23%"}, {"frequency_cm-1": 155, "symmetry": "A", "area_percent_of_strongest": 11, "kinetic_energy_and_motion": "Cl 39%, La 29%, O 28%"}, {"frequency_cm-1": 156, "symmetry": "B", "area_percent_of_strongest": 9, "kinetic_energy_and_motion": "Cl 49%, La 31%, O 17%"}, {"frequency_cm-1": 164, "symmetry": "A", "area_percent_of_strongest": 6, "kinetic_energy_and_motion": "La 39%, Cl 32%, O 26%"}, {"frequency_cm-1": 165, "symmetry": "B", "area_percent_of_strongest": 15, "kinetic_energy_and_motion": "La 46%, Cl 30%, O 20%"}, {"frequency_cm-1": 166, "symmetry": "A", "area_percent_of_strongest": 5, "kinetic_energy_and_motion": "Cl 48%, O 37%"}, {"frequency_cm-1": 169, "symmetry": "B", "area_percent_of_strongest": 7, "kinetic_energy_and_motion": "Cl 60%, O 31%"}, {"frequency_cm-1": 175, "symmetry": "B", "area_percent_of_strongest": 7, "kinetic_energy_and_motion": "O 41%, Cl 32%, La 16%"}, {"frequency_cm-1": 176, "symmetry": "A", "area_percent_of_strongest": 13, "kinetic_energy_and_motion": "Cl 70%, O 21%"}, {"frequency_cm-1": 180, "symmetry": "A", "area_percent_of_strongest": 12, "kinetic_energy_and_motion": "O 54%, La 22%, Cl 16%"}, {"frequency_cm-1": 181, "symmetry": "B", "area_percent_of_strongest": 11, "kinetic_energy_and_motion": "O 39%, Cl 28%, La 26%"}, {"frequency_cm-1": 183, "symmetry": "A", "area_percent_of_strongest": 10, "kinetic_energy_and_motion": "Cl 59%, O 20%, La 17%"}, {"frequency_cm-1": 188, "symmetry": "B", "area_percent_of_strongest": 11, "kinetic_energy_and_motion": "Cl 59%, La 26%"}, {"frequency_cm-1": 193, "symmetry": "A", "area_percent_of_strongest": 13, "kinetic_energy_and_motion": "Cl 61%, O 27%"}, {"frequency_cm-1": 194, "symmetry": "B", "area_percent_of_strongest": 13, "kinetic_energy_and_motion": "Cl 55%, O 23%, La 20%"}, {"frequency_cm-1": 198, "symmetry": "B", "area_percent_of_strongest": 22, "kinetic_energy_and_motion": "Cl 46%, O 35%"}, {"frequency_cm-1": 207, "symmetry": "A", "area_percent_of_strongest": 63, "kinetic_energy_and_motion": "Cl 35%, O 35%, La 22%"}, {"frequency_cm-1": 210, "symmetry": "B", "area_percent_of_strongest": 23, "kinetic_energy_and_motion": "O 61%, La 23%; stretches La–O"}, {"frequency_cm-1": 211, "symmetry": "A", "area_percent_of_strongest": 39, "kinetic_energy_and_motion": "Cl 46%, O 38%"}, {"frequency_cm-1": 213, "symmetry": "B", "area_percent_of_strongest": 17, "kinetic_energy_and_motion": "Cl 43%, O 40%"}, {"frequency_cm-1": 226, "symmetry": "B", "area_percent_of_strongest": 11, "kinetic_energy_and_motion": "Cl 55%, O 33%"}, {"frequency_cm-1": 227, "symmetry": "A", "area_percent_of_strongest": 24, "kinetic_energy_and_motion": "O 59%, La 17%"}, {"frequency_cm-1": 235, "symmetry": "B", "area_percent_of_strongest": 21, "kinetic_energy_and_motion": "O 48%, Cl 33%"}, {"frequency_cm-1": 243, "symmetry": "A", "area_percent_of_strongest": 45, "kinetic_energy_and_motion": "O 51%, Cl 41%"}, {"frequency_cm-1": 255, "symmetry": "A", "area_percent_of_strongest": 11, "kinetic_energy_and_motion": "O 59%, Cl 29%; stretches La–O"}, {"frequency_cm-1": 257, "symmetry": "B", "area_percent_of_strongest": 16, "kinetic_energy_and_motion": "O 58%, Cl 32%"}, {"frequency_cm-1": 265, "symmetry": "A", "area_percent_of_strongest": 16, "kinetic_energy_and_motion": "O 72%; stretches La–O"}, {"frequency_cm-1": 269, "symmetry": "A", "area_percent_of_strongest": 23, "kinetic_energy_and_motion": "O 65%, Cl 15%; stretches La–O"}, {"frequency_cm-1": 274, "symmetry": "B", "area_percent_of_strongest": 22, "kinetic_energy_and_motion": "O 68%; stretches La–O"}, {"frequency_cm-1": 292, "symmetry": "B", "area_percent_of_strongest": 7, "kinetic_energy_and_motion": "O 75%, Si 18%; stretches La–O"}, {"frequency_cm-1": 320, "symmetry": "B", "area_percent_of_strongest": 11, "kinetic_energy_and_motion": "O 85%; bends Si₂O₇ groups"}, {"frequency_cm-1": 322, "symmetry": "A", "area_percent_of_strongest": 21, "kinetic_energy_and_motion": "O 85%; bends Si₂O₇ groups"}, {"frequency_cm-1": 337, "symmetry": "A", "area_percent_of_strongest": 21, "kinetic_energy_and_motion": "O 87%; bends Si₂O₇ groups"}, {"frequency_cm-1": 343, "symmetry": "B", "area_percent_of_strongest": 26, "kinetic_energy_and_motion": "O 89%; bends Si₂O₇ groups"}, {"frequency_cm-1": 360, "symmetry": "B", "area_percent_of_strongest": 27, "kinetic_energy_and_motion": "O 87%; bends Si₂O₇ groups"}, {"frequency_cm-1": 360, "symmetry": "A", "area_percent_of_strongest": 100, "kinetic_energy_and_motion": "O 91%; bends Si₂O₇ groups"}, {"frequency_cm-1": 403, "symmetry": "A", "area_percent_of_strongest": 17, "kinetic_energy_and_motion": "O 97%; bends Si₂O₇ groups"}, {"frequency_cm-1": 405, "symmetry": "B", "area_percent_of_strongest": 19, "kinetic_energy_and_motion": "O 96%; bends Si₂O₇ groups"}, {"frequency_cm-1": 420, "symmetry": "A", "area_percent_of_strongest": 10, "kinetic_energy_and_motion": "O 88%; bends Si₂O₇ groups"}, {"frequency_cm-1": 422, "symmetry": "B", "area_percent_of_strongest": 6, "kinetic_energy_and_motion": "O 89%; bends Si₂O₇ groups"}, {"frequency_cm-1": 452, "symmetry": "B", "area_percent_of_strongest": 1, "kinetic_energy_and_motion": "O 72%, Si 26%; bends Si₂O₇ groups"}, {"frequency_cm-1": 457, "symmetry": "A", "area_percent_of_strongest": 9, "kinetic_energy_and_motion": "O 70%, Si 27%; bends Si₂O₇ groups"}, {"frequency_cm-1": 478, "symmetry": "A", "area_percent_of_strongest": "<1", "kinetic_energy_and_motion": "O 67%, Si 32%; bends Si₂O₇ groups"}, {"frequency_cm-1": 489, "symmetry": "B", "area_percent_of_strongest": 3, "kinetic_energy_and_motion": "O 68%, Si 30%; bends Si₂O₇ groups"}, {"frequency_cm-1": 494, "symmetry": "A", "area_percent_of_strongest": 5, "kinetic_energy_and_motion": "O 72%, Si 27%; bends Si₂O₇ groups"}, {"frequency_cm-1": 502, "symmetry": "B", "area_percent_of_strongest": 2, "kinetic_energy_and_motion": "O 76%, Si 23%; bends Si₂O₇ groups"}, {"frequency_cm-1": 533, "symmetry": "A", "area_percent_of_strongest": 5, "kinetic_energy_and_motion": "O 76%, Si 22%; bends Si₂O₇ groups"}, {"frequency_cm-1": 534, "symmetry": "B", "area_percent_of_strongest": 2, "kinetic_energy_and_motion": "O 75%, Si 23%; bends Si₂O₇ groups"}, {"frequency_cm-1": 539, "symmetry": "A", "area_percent_of_strongest": 8, "kinetic_energy_and_motion": "O 77%, Si 22%; bends Si₂O₇ groups"}, {"frequency_cm-1": 552, "symmetry": "B", "area_percent_of_strongest": 3, "kinetic_energy_and_motion": "O 81%, Si 18%; bends Si₂O₇ groups"}, {"frequency_cm-1": 665, "symmetry": "B", "area_percent_of_strongest": "<1", "kinetic_energy_and_motion": "Si 54%, O 46%; stretches Si–O symmetrically"}, {"frequency_cm-1": 668, "symmetry": "A", "area_percent_of_strongest": 29, "kinetic_energy_and_motion": "Si 54%, O 45%; stretches Si–O symmetrically"}, {"frequency_cm-1": 839, "symmetry": "A", "area_percent_of_strongest": 8, "kinetic_energy_and_motion": "O 81%, Si 19%; stretches Si–O"}, {"frequency_cm-1": 843, "symmetry": "B", "area_percent_of_strongest": 5, "kinetic_energy_and_motion": "O 81%, Si 19%; stretches Si–O"}, {"frequency_cm-1": 860, "symmetry": "A", "area_percent_of_strongest": 9, "kinetic_energy_and_motion": "O 60%, Si 40%; stretches Si–O antisymmetrically"}, {"frequency_cm-1": 877, "symmetry": "B", "area_percent_of_strongest": 4, "kinetic_energy_and_motion": "O 62%, Si 38%; stretches Si–O antisymmetrically"}, {"frequency_cm-1": 885, "symmetry": "A", "area_percent_of_strongest": 5, "kinetic_energy_and_motion": "O 65%, Si 35%; stretches Si–O antisymmetrically"}, {"frequency_cm-1": 886, "symmetry": "B", "area_percent_of_strongest": 4, "kinetic_energy_and_motion": "O 63%, Si 36%; stretches Si–O antisymmetrically"}, {"frequency_cm-1": 917, "symmetry": "A", "area_percent_of_strongest": 27, "kinetic_energy_and_motion": "O 63%, Si 37%; stretches Si–O"}, {"frequency_cm-1": 919, "symmetry": "B", "area_percent_of_strongest": 5, "kinetic_energy_and_motion": "O 64%, Si 36%; stretches Si–O"}, {"frequency_cm-1": 974, "symmetry": "A", "area_percent_of_strongest": 25, "kinetic_energy_and_motion": "O 60%, Si 39%; stretches Si–O antisymmetrically"}, {"frequency_cm-1": 976, "symmetry": "B", "area_percent_of_strongest": 10, "kinetic_energy_and_motion": "O 60%, Si 40%; stretches Si–O antisymmetrically"}, {"frequency_cm-1": 982, "symmetry": "A", "area_percent_of_strongest": 16, "kinetic_energy_and_motion": "O 61%, Si 39%; stretches Si–O antisymmetrically"}, {"frequency_cm-1": 1018, "symmetry": "B", "area_percent_of_strongest": 16, "kinetic_energy_and_motion": "O 64%, Si 36%; stretches Si–O antisymmetrically"}, {"frequency_cm-1": 1059, "symmetry": "A", "area_percent_of_strongest": 5, "kinetic_energy_and_motion": "O 83%, Si 17%; stretches Si–O antisymmetrically"}, {"frequency_cm-1": 1067, "symmetry": "B", "area_percent_of_strongest": 1, "kinetic_energy_and_motion": "O 80%, Si 20%; stretches Si–O antisymmetrically"}], "optical_modes_by_where_symmetry_allows_them": {"Raman and infrared": "44A + 43B"}, "mean_electronic_permittivity": 3.59}, "structure": {"cell": {"a": 5.382, "b": 12.168, "c": 7.929, "beta": 108.82}, "sites": [["La", "2a", 0.0229, 0, 0.4213], ["La", "2a", 0.2878, 0.9745, 0.9707], ["La", "2a", 0.4359, 0.2535, 0.2999], ["Si", "2a", 0.217, 0.6611, 0.9347], ["Si", "2a", 0.3903, 0.5494, 0.3156], ["O", "2a", 0.0884, 0.1226, 0.129], ["O", "2a", 0.1008, 0.5075, 0.3072], ["O", "2a", 0.2698, 0.7876, 0.9021], ["O", "2a", 0.359, 0.5935, 0.811], ["O", "2a", 0.377, 0.6219, 0.1381], ["O", "2a", 0.4125, 0.9487, 0.6966], ["O", "2a", 0.4474, 0.1112, 0.5031], ["Cl", "2a", 0.0122, 0.75, 0.4937], ["Cl", "2a", 0.1593, 0.3743, 0.9405], ["Cl", "2a", 0.4583, 0.8803, 0.3362]], "relaxed_in": "r²SCAN", "starting_structure": "a measured one from the Crystallography Open Database"}, "ground_state": {"method": "r²SCAN", "program": "dft", "energy_above_hull_meV_per_atom": 0, "magnetic_order": "none"}, "notes_on_the_results": {"notes": ["A spectrum might not resolve the strongest and the line at 359.9 cm⁻¹. As one line, they would have an efficiency of 23.2 × 10⁻⁹ per cm and steradian, but only vibrations that symmetry makes equal count as one line here.", "In the vibration at 360 cm⁻¹, with the largest move of an atom taken as 0.1 Å, the first-order changes of length include −0.08 to +0.08 Å for La–O (2.33 to 2.62 Å long, and changing most at 2.57).", "For the three strongest lines, the sites with at least 15% of the kinetic energy are: O4 (31%), O1 (19%) and O2 (17%) in the A line at 360 cm⁻¹; Cl1 (17%) in the A line at 207 cm⁻¹; La1 (42%) and La2 (22%) in the A line at 64 cm⁻¹. An element's sites are numbered in the structure's order.", "Polar modes are given at their transverse frequencies, with only the Raman area that is scattered within about 15 cm⁻¹ of those. Their longitudinal and oblique waves scatter at other frequencies, up to 1089 cm⁻¹, and are left out of the lines, the total and the shares."]}, "run_times": {"this_property": ["r²SCAN DFPT Γ-point phonons, permittivity and Born charges with their ground state (30 atoms, 24 k-points, further k-points of its own for the field's response): 2.5 min on 16 vCPUs (AMD EPYC).", "r²SCAN DFPT Raman tensors and χ⁽²⁾ with their ground state (30 atoms, 12 k-points, 60-point k-mesh for the density and further k-points of its own for the field's response): 2.2 min on 16 vCPUs (AMD EPYC).", "Together these used 75 vCPU-minutes."]}}